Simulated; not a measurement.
{"formula": "C10H14B2Cl4CuN2O4", "space_group": "P-1", "property": "magnetic ground state among collinear orders", "method": {"name": "r²SCAN+rVV10", "program": "dft", "known_error": "On insulators without a U in our tests, it told rightly whether a magnet has a net moment or is an antiferromagnet in 124 of 135, missed measured ordered moments by 0.4 μB on average, and gave an order to 9 of 22 that really have none. Its competing phases and elements may have used any of our builds. Put on one zero, their energies agreed within 0.13 meV per atom in nine of ten, but about one magnetic run in fifty ended in another state."}, "notes": ["The moments are spins alone, and a site's is that within a sphere whose radius is about 0.4 of its atom's shortest bond.", "A label such as Cl1 counts that element's sites, in the structure's order.", "r²SCAN binds monovalent Cu in halides too weakly against divalent Cu and the metal, by 0.3 to 0.5 eV for each Cu atom in our tests against measurement. So it makes the real CuCl, CuBr and CuI unstable, and halides with less Cu too stable.", "This is the lowest state found from 17 collinear starts.", "Without a U, the gap in r²SCAN+rVV10 of a compound with moments on an open d shell can be several times too narrow."], "caution": "Some of these results are doubtful; see the notes after them.", "values": {"magnetic_order": "ferromagnetic", "kind_of_order_is_decided_in_this_method": false, "net_moment_μB_per_formula_unit": 1.0, "magnetisation_T": 0.03, "site_moments_μB": {"Cu": 0.59, "Cl1": 0.08, "Cl2": 0.08, "Cl3": 0.07, "Cl4": 0.08}}, "structure": {"cell": {"a": 9.07, "b": 9.319, "c": 10.762, "alpha": 78.06, "beta": 65, "gamma": 71.87}, "sites": [["N", "2i", 0.0557, 0.0872, 0.3243], ["N", "2i", 0.309, 0.3525, 0.0941], ["H", "2i", 0.0049, 0.0453, 0.2743], ["H", "2i", 0.0425, 0.6282, 0.491], ["H", "2i", 0.0919, 0.5235, 0.1607], ["H", "2i", 0.162, 0.7429, 0.6061], ["H", "2i", 0.2166, 0.4168, 0.6581], ["H", "2i", 0.2103, 0.6387, 0.2768], ["H", "2i", 0.2303, 0.5658, 0.8045], ["H", "2i", 0.2562, 0.3071, 0.048], ["H", "2i", 0.2777, 0.9223, 0.2535], ["H", "2i", 0.3299, 0.7121, 0.8701], ["H", "2i", 0.4154, 0.0186, 0.364], ["H", "2i", 0.4664, 0.6746, 0.4337], ["H", "2i", 0.4707, 0.8154, 0.973], ["H", "2i", 0.518, 0.175, 0.4212], ["Cu", "2i", 0.1335, 0.1156, 0.8977], ["B", "2i", 0.2723, 0.2739, 0.5241], ["B", "2i", 0.4756, 0.4629, 0.7049], ["C", "2i", 0.032, 0.2706, 0.4564], ["C", "2i", 0.0366, 0.7895, 0.607], ["C", "2i", 0.1962, 0.2035, 0.4497], ["C", "2i", 0.2139, 0.0194, 0.3134], ["C", "2i", 0.2166, 0.4767, 0.1614], ["C", "2i", 0.2869, 0.0758, 0.3756], ["C", "2i", 0.2853, 0.5378, 0.224], ["C", "2i", 0.4501, 0.4721, 0.2158], ["C", "2i", 0.4583, 0.6553, 0.8584], ["C", "2i", 0.4678, 0.2852, 0.0824], ["O", "2i", 0.1629, 0.3734, 0.6177], ["O", "2i", 0.3082, 0.5056, 0.7272], ["O", "2i", 0.4135, 0.6321, 0.3921], ["O", "2i", 0.4418, 0.2484, 0.4885], ["Cl", "2i", 0.0028, 0.3063, 0.0473], ["Cl", "2i", 0.1203, 0.8841, 0.0945], ["Cl", "2i", 0.2595, 0.9739, 0.706], ["Cl", "2i", 0.3852, 0.131, 0.876]], "relaxed_in": "r²SCAN+rVV10", "starting_structure": "a measured one from the Crystallography Open Database"}, "ground_state": {"method": "r²SCAN+rVV10", "program": "dft", "energy_above_hull_meV_per_atom": 187}, "notes_on_the_results": {"notes": ["The lowest orders that were compared lie within 1 meV per magnetic atom of each other, so in this method the crystal would order only below about 10 K, if at all, unless other pairs of spins couple more strongly.", "The magnetic order is undecided, since the lowest states are too close to rank with confidence. One of them has opposed spins and no net moment, and the values are for another."]}}